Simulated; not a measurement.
{"formula": "C22H24N4O4Zn", "space_group": "P-1", "property": "point defect", "of": {"defect": "N vacancy", "site_is_one_of": [["N", "2i", 0.0771, 0.0431, 0.4933], ["N", "2i", 0.2708, 0.8917, 0.8213]]}, "method": {"name": "r²SCAN+rVV10 supercell at one k-point, searched from several starting structures in PBEsol, corrected for its size, and set against HSE06's band edges", "program": "VASP 6.6.1, with our DFT code for the band edges and the permittivity, and pydefect 0.10.1 for the correction", "known_error": "Seven anion vacancies' levels were 0.6 eV from measured ones on average; formation energies were 0.5 eV off for Schottky and Frenkel pairs, nearly all in halides, and a like calculation of neutral oxygen vacancies was 0.8 eV off."}, "notes": ["Charges from +3 to −1 were calculated, in a supercell of 110 atoms whose images lie 9.2 Å apart. There, at one mean-value k-point, away from Γ, VASP relaxed 14 defect structures with PBEsol, and then, with r²SCAN+rVV10, the best at each charge that the defect held. A relaxation stops, often at its first step in the second functional, once it is predicted to gain under 4 meV more in the first or 8 meV in the second, and that gain is counted. One that runs out of steps may have up to 50 meV left. The size correction (after Kumagai and Oba) uses a static permittivity of 3.2 to 5.0 by axis.", "Only the nearest neighbours are listed, so longer bonds may be left out.", "The remaining notes are on the crystal's structure and ground state.", "The gap in r²SCAN+rVV10 is typically 20 to 30% too narrow, by our tests."], "caution": "Some of these results are doubtful; see the notes after them.", "structure": {"cell": {"a": 6.877, "b": 8.17, "c": 9.803, "alpha": 82.42, "beta": 73.13, "gamma": 75.07}, "sites": [["N", "2i", 0.0771, 0.0431, 0.4933], ["N", "2i", 0.2708, 0.8917, 0.8213], ["H", "2i", 0.0796, 0.6785, 0.4084], ["H", "2i", 0.0772, 0.4793, 0.3533], ["H", "2i", 0.0952, 0.7566, 0.7658], ["H", "2i", 0.162, 0.4688, 0.7777], ["H", "2i", 0.1966, 0.956, 0.2887], ["H", "2i", 0.2992, 0.5689, 0.2829], ["H", "2i", 0.3273, 0.3784, 0.0942], ["H", "2i", 0.3037, 0.2391, 0.5286], ["H", "2i", 0.35, 0.5, 0.9281], ["H", "2i", 0.3652, 0.6577, 0.5417], ["H", "2i", 0.471, 0.0169, 0.862], ["H", "2i", 0.5148, 0.2943, 0.9408], ["Zn", "1a", 0, 0, 0], ["C", "2i", 0.0409, 0.696, 0.2], ["C", "2i", 0.1145, 0.3577, 0.8369], ["C", "2i", 0.1287, 0.5972, 0.3184], ["C", "2i", 0.2018, 0.2901, 0.9511], ["C", "2i", 0.2113, 0.0284, 0.37], ["C", "2i", 0.2445, 0.7916, 0.734], ["C", "2i", 0.3566, 0.3727, 0.9793], ["C", "2i", 0.3956, 0.7379, 0.6093], ["C", "2i", 0.3915, 0.1019, 0.3382], ["C", "2i", 0.4216, 0.2061, 0.4293], ["C", "2i", 0.4506, 0.9405, 0.787], ["O", "2i", 0.1168, 0.8218, 0.1417], ["O", "2i", 0.164, 0.1614, 0.0329]], "relaxed_in": "r²SCAN+rVV10", "starting_structure": "a measured one from the Crystallography Open Database"}, "values": {"stable_charges": null, "transition_levels": null, "formation_energy_with_fermi_level_at_valence_band_top_eV": null, "formation_energy_with_fermi_level_in_mid_gap_eV": null}, "ground_state": {"method": "r²SCAN+rVV10", "program": "our DFT code", "energy_above_hull_meV_per_atom": 207, "magnetic_order": "none"}, "notes_on_the_results": {"notes": ["The band edges are HSE06's, by our DFT code, 2.9 eV apart. Aligned by the mean electrostatic potential, HSE06's valence-band top lies 0.62 eV below r²SCAN+rVV10's, and its conduction-band bottom 0.41 eV above r²SCAN+rVV10's, whose gap is 1.84 eV with the supercell's settings. Unless it is said below, a deep level stays put while those edges move, so its depth changes by that edge's shift.", "The defect's levels aren't settled, since at a charge of +3, +2, 0 and −1 the whole cell rearranged.", "The study goes on without counting those runs of the defect, so none of the numbers below is settled. That leaves no calculated state at a charge of +3, +2, 0 and −1, though one there may be stable. It may lie far lower, so any formation energy below may be far too high, and any charge beyond those that were calculated is a guess. As the Fermi level rises through the gap, the defect's charge goes from +1 to 0. (+1/0) isn't settled: at a charge of 0, a state that holds its electron may be missing. It isn't known whether the defect can turn negative.", "At a charge of +1, one H atom nearby moves 1.3 Å, and then has 1 C at 1.09 Å, while 7 other H atoms move 0.7 to 1.1 Å, and one C and one N have formed a bond of 1.27 Å.", "Formation energy, not settled: 0.60 eV with the Fermi level in mid-gap (−0.83 eV at the valence-band top and 1.78 eV or less at the conduction-band bottom), with a chemical potential, counted from the element at 0 K, of −0.49 eV for N, in equilibrium with elemental C, solid CH₄ from the Materials Project and solid NH₃ from the Materials Project. By these energies the crystal can't form from H₂, N₂ and O₂ at 1000 K and 1 bar (−0.71 eV for H, −1.03 eV for N and −1.10 eV for O), so, of the growths that its competing phases allow, the one that needs the least of those gases is taken, whether or not it is the best. Where the energy is below zero, the defect would form until it had moved the Fermi level. These energies put the crystal 207 meV per atom above its competing phases of other formulas, so it is taken as level with them, which narrows the chemical potentials' range or fixes them.", "At a charge of +3, +2, 0 and −1 at least one starting structure didn't settle, or rearranged the whole cell, and is left out. It didn't settle on every site, so a lower one may have been missed.", "These further numbers aren't settled. States at a charge of 0 and −1 aren't counted, since the whole cell rearranged. If they are counted, then by r²SCAN+rVV10's own states, at +1, 0 and −1, (+1/0) lies 0.85 eV above the valence-band top, and (0/−1) lies 0.42 eV below the conduction-band bottom. The formation energy in mid-gap is then 0.02 eV, under the conditions of growth that favour the defect most.", "The remaining notes are on the crystal's structure and ground state.", "Its volume ends 7% smaller than in the measured structure from which it began. The calculation leaves out thermal and zero-point expansion."]}, "run_times": {"this_property": ["Our DFT code, r²SCAN single point, 2 runs (55 atoms): 8 s (18 k-points) and 20 s (96 k-points) on 16 vCPUs (AMD EPYC).", "Our DFT code, r²SCAN single point with band energies, 3 runs (55 atoms): from 11 s (18 k-points, bands at 30 k-points) to 22 s (18 k-points, bands at 92 k-points) on 16 vCPUs, summing to 48 s.", "Our DFT code, HSE06 single point with band energies (55 atoms, 18 k-points, bands at 2 k-points): 3.2 min on 32 vCPUs (Intel Xeon).", "Our DFT code, r²SCAN DFPT Γ-point phonons, permittivity and Born charges with their ground state (55 atoms, 32 k-points, further k-points of its own for the field's response): 3.3 min on 16 vCPUs (Intel Xeon).", "pydefect, finite-size charge corrections, 13 runs: 2 to 3 s each on 4 vCPUs, summing to 35 s.", "Its runs, timed or not, include those on the perfect crystal, and any on an element, but not those behind its hull of competing phases."]}}